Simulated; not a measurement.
{"formula": "RbUSbO6", "space_group": "Imma", "property": "spin–orbit splittings at the band edges", "method": {"name": "r²SCAN with spin–orbit coupling", "program": "dft", "known_error": "In our tests on 11 semiconductors with no atom heavier than tellurium, r²SCAN's split-off energies were typically 5% under the measured ones (in Carrier and Wei, arXiv:cond-mat/0403409), while its gaps are usually too narrow, and its spin splittings have had only one test against measurement (Sakano et al., arXiv:1205.3005)."}, "notes": ["The bands, and so the gap, were made self-consistent with spin–orbit coupling, with no atom moved.", "The crystal has an inversion, which with time reversal keeps every level twofold, so no band's spins are split.", "Coordinates of k are in the reciprocal axes of the conventional cell.", "The remaining notes are on the crystal's structure and ground state.", "Where empty 5f levels set the gap, that in r²SCAN can be far narrower than a hybrid functional's, and we haven't tested it against measurement.", "With spin–orbit coupling a gap in r²SCAN is usually too narrow, so it needn't be nearer the real one than the gap without."], "structure": {"cell": {"a": 7.314, "b": 7.882, "c": 10.749}, "sites": [["Rb", "4e", 0, 0.25, 0.5946], ["U", "4a", 0, 0, 0], ["Sb", "4c", 0.25, 0.25, 0.25], ["O", "4e", 0, 0.25, 0.3149], ["O", "4e", 0, 0.25, 0.9299], ["O", "16j", 0.1982, 0.0705, 0.1248]], "relaxed_in": "r²SCAN", "starting_structure": "a calculated one from the Alexandria database"}, "values": {"r²SCAN_gap_without_the_coupling_eV": 1.92, "r²SCAN_gap_with_the_coupling_eV": 1.69, "valence_top_at": "zone-boundary point k = (0, 0, 1)", "conduction_bottom_at": "Γ", "valence_spin_splitting_meV": 0, "valence_spin_splitting_coefficient_α_eV_Å": 0, "conduction_spin_splitting_meV": 0, "conduction_spin_splitting_coefficient_α_eV_Å": 0}, "ground_state": {"method": "r²SCAN", "program": "dft", "energy_above_hull_meV_per_atom": 0, "magnetic_order": "none"}, "notes_on_the_results": {"notes": ["Without the coupling, neither edge is a threefold level that lies clear of the other bands, so no split-off energy is given."]}, "run_times": {"this_property": ["r²SCAN+SOC single point with band energies (18 atoms, 45 k-points, with a search for the band edges over many further k-points): 36 s on 16 vCPUs (Intel Xeon)."]}}